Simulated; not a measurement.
{"formula": "Ca2MnGaO5", "space_group": "Ima2", "property": "relaxed structure and formation energy", "method": {"name": "r²SCAN+U (U = 1.7 eV on Mn)", "program": "dft", "known_error": "On oxides and halides with a U in our tests, it missed measured formation enthalpies by 0.03 eV per atom and volumes by 1% on average. Its competing phases and elements may have used any of our builds. Put on one zero, their energies agreed within 0.13 meV per atom in nine of ten, but about one magnetic run in fifty ended in another state."}, "notes": ["A learned potential took the relaxation's first steps, and DFT finished it. No distortion of lower symmetry was looked for, except any that an order of spins or orbitals brings, so the crystal may be unstable against one.", "The hull is built from a list of measured and predicted phases of these elements, in the same method. Most of those were relaxed by a learned potential and then loosely by DFT, which in a few left the potential's cell as it was.", "The energies of the metals with a U, and of O₂, F₂ and Cl₂, each have a shift that is fitted to measured formation enthalpies.", "The states at the Fermi level are averaged over about 0.1 eV.", "A label such as O1 counts that element's sites, in the structure's order.", "The formation energy is relative to fcc Ca, Mn's fitted energy, α-Ga and O₂'s fitted energy.", "r²SCAN+U can choose the wrong magnetic order, or give one to a crystal that really has none."], "caution": "Some of these results are doubtful; see the notes after them.", "values": {"formation_energy_eV_per_atom": -2.692, "energy_above_hull_meV_per_atom": 0, "band_gap_eV": 0.0, "states_at_fermi_level_per_eV_per_atom": 0.06, "unenhanced_sommerfeld_coefficient_mJ_per_K2_per_mol_of_atoms": 0.15, "density_g_per_cm3": 4.29, "volume_Å3_per_atom": 12.26, "magnetic_order": "ferromagnetic", "kind_of_order_is_decided_in_this_method": false, "net_moment_μB_per_formula_unit": 4.0, "dimensions_of_bonding": 3, "is_polar": true, "nearest_neighbours_Å": {"Ga–O": 1.82, "Mn–O": 1.92, "Ca–O": 2.3}, "neighbours": {"Ca": "8 O (7 at 2.30 to 2.60 and 1 at 2.97 Å) [1 more O at 3.38 Å]", "Mn": "6 O (2 at 1.92, 2 at 1.94 and 2 at 2.19 Å) [MnO₆ octahedron, uneven bonds, angles 85 to 95°]", "Ga": "4 O (2 at 1.82, 1 at 1.89 and 1 at 1.90 Å) [GaO₄ tetrahedron, angles 105 to 122°]", "O1": "2 Ga at 1.89 and 1.90 Å (124° apart) and 2 Ca at 2.35 Å", "O2": "2 Mn at 1.92 and 1.94 Å (168° apart) and 4 Ca at 2.47 to 2.60 Å", "O3": "1 Ga at 1.82 Å, 1 Mn at 2.19 Å and 3 Ca (1 at 2.30, 1 at 2.47 and 1 at 2.97 Å)"}, "shortest_distances_of_other_pairs_Å": {"Ca–Mn": 3.07, "Ca–Ca": 3.27, "Ca–Ga": 3.31, "Ga–Ga": 3.34, "Mn–Ga": 3.76, "Mn–Mn": 3.85}, "lowest_mixture_of_other_formulas": [{"formula": "Ca3Ga4O9", "space_group": "Cmm2", "share_of_atoms": 0.444, "formation_energy_eV_per_atom": -2.653, "structure_is_from": "the Materials Project"}, {"formula": "CaMn2O4", "space_group": "Pbcm", "share_of_atoms": 0.389, "formation_energy_eV_per_atom": -2.469}, {"formula": "CaO", "space_group": "Fm-3m", "share_of_atoms": 0.167, "formation_energy_eV_per_atom": -3.293, "structure_is_from": "the Materials Project"}], "energy_above_that_mixture_meV_per_atom": -4}, "structure": {"cell": {"a": 14.937, "b": 5.555, "c": 5.318}, "sites": [["Ca", "8c", 0.1091, 0.0272, 0], ["Mn", "4a", 0, 0, 0.4882], ["Ga", "4b", 0.25, 0.5678, 0.031], ["O", "4b", 0.25, 0.6228, 0.3836], ["O", "8c", 0.0134, 0.7459, 0.2398], ["O", "8c", 0.1438, 0.0719, 0.4512]], "relaxed_in": "r²SCAN+U (U = 1.7 eV on Mn)", "before_relaxation": {"source": "a calculated one from the Materials Project", "space_group": "Ima2", "cell": {"a": 15.024, "b": 5.633, "c": 5.407}, "sites": [["Ca", "8c", 0.1098, 0.027, 0], ["Mn", "4a", 0, 0, 0.4855], ["Ga", "4b", 0.25, 0.5667, 0.0258], ["O", "4b", 0.25, 0.6233, 0.3781], ["O", "8c", 0.015, 0.745, 0.2378], ["O", "8c", 0.1442, 0.0759, 0.4433]]}}, "notes_on_the_results": {"notes": ["Through its 8 O, Ca shares faces with 3 Ca and 3 Mn, edges with 1 Mn and 1 Ga, and corners with 9 Ca and 3 Ga. Through its 6 O, Mn shares faces with 6 Ca, edges with 2 Ca, and corners with 4 Mn (Mn–O–Mn 168°) and 2 Ga. Through its 4 O, Ga shares edges with 2 Ca, and corners with 6 Ca, 2 Mn and 2 Ga (Ga–O–Ga 124°).", "Another structure of this formula, one from the Materials Project in space group Pnma, is level with the crystal, and has nearly the same volume.", "The relaxed crystal is itself among the listed phases, one from the Materials Project, and the Materials Project or the COD lists a sample in its space group.", "The gap depends on the magnetic order: on the k-points of the final runs in r²SCAN+U, an order with opposed spins at +12.6 meV per Mn has a gap of about 1.3 eV, where the given order has none.", "Occupations of the d shells' natural orbitals, out of 1 for each spin, with U = 1.7 eV on Mn: Mn, majority 1.00 × 3, 0.92, 0.55 and minority 0.23, 0.15, 0.10, 0.08, 0.07.", "The electrons with a U may settle in several states, and this is the lowest that a search found in this cell.", "It has no gap, as the valence and conduction bands overlap, by at least 0.64 eV.", "The crystal comes out as a metal with its U, which suits insulators: a U favours moments, and an order of charges or orbitals that would open a gap can be missed."]}, "run_times": {"relaxation_and_ground_state": ["r²SCAN+U single point, 4 runs (18 atoms, spin-polarised): from 14 s (24 k-points, light settings) to 24 s (48 k-points) on 4 vCPUs (AMD EPYC), summing to 73 s.", "r²SCAN+U single point, 17 runs (spin-polarised): from 12 s (18 atoms, 144 k-points, light settings) to 5.0 min (72 atoms, 120 k-points) on 16 vCPUs, summing to 18 min.", "r²SCAN+U search for the lowest filling of the orbitals, 3 runs (18 atoms, 15 k-points, spin-polarised, light settings): 16 to 32 s each on 4 vCPUs (AMD EPYC), summing to 65 s.", "r²SCAN+U relaxation, 4 runs (spin-polarised): from 33 s (18 atoms, 200 k-points, 5 steps) to 3.2 min (36 atoms, 240 k-points, 5 steps) on 16 vCPUs (AMD EPYC), summing to 5.8 min.", "r²SCAN+U single point, 2 runs (18 atoms, 72 k-points, spin-polarised): 24 to 30 s each on 4 vCPUs (AMD EPYC).", "r²SCAN+U relaxation (18 atoms, 200 k-points, spin-polarised, 8 steps): 49 s on 16 vCPUs (AMD EPYC).", "r²SCAN+U single point with band energies, 4 runs (18 atoms, 480 k-points, spin-polarised): from 37 s (bands at 46 k-points) to 74 s (bands at 184 k-points) on 16 vCPUs (AMD EPYC), summing to 3.3 min.", "Together these used 7.6 vCPU-hours."]}}